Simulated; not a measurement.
{"step": "SiH2I* → SiH2* + I*", "face": "Mo(321)", "about": "Part of a network of reactions for the thermal atomic layer deposition of Mo on itself. The slab was cut from the crystal at rev-vdW-DF2's lattice (a = 3.149 Å), and is 8.2 Å thick, with its lowest 45% of atoms held. It has narrow (110) terraces, between close-packed steps. In rev-vdW-DF2's tests of this slab with Cl, CO and an adatom, a finer k-mesh than the energies' moved an energy of adsorption by up to 0.02 eV (0.9%), a wider cell (where the site was the same) by 0.010 eV (0.5%), and more held layers by 0.007 eV (0.4%), where the percentages are of those energies' mean size.", "method": "Plane-wave PAW DFT in our DFT code. rev-vdW-DF2 made the structures and vibrations, from starts that learned potentials proposed, and r²SCAN+rVV10, optB88-vdW and RPBE are single points on those structures. optB88-vdW is close kin to rev-vdW-DF2, so their agreement shows little, and RPBE has no dispersion, so it binds large fragments too weakly. A star marks what is adsorbed. Each fragment is alone in its cell on a clean face, where a film that grows is crowded and rough. Energies are electronic, with no zero-point energy unless they say so. The slab is Mo66, with its lowest 30 atoms held, in a cell of 1.11 nm² by 25 Å, with a dipole correction. Its k-mesh is 2×2 shifted for structures and 3×3 for energies, which are extrapolated from a Gaussian smearing of 0.2 eV. Each energy had a search for lower electronic states. rev-vdW-DF2's also tested for a magnet, and the other methods have spin only where it found one. Wavenumbers are with the slab held still, so by the reduced mass the stretch of a bond to one of its atoms is too low, by up to about half where that atom is much the lighter. Reactants and products are each at their lowest found, and apart, from runs that aren't among those timed here. Atoms count as bonded within 1.22 times the sum of their covalent radii plus 0.1 Å, and hollows of different stacking aren't told apart.", "search": "The learned potential PET-MAD began 18 scans and 40 guesses with the bonds half made, and refined the lowest, which it also tried at 24 other places. Another learned potential climbed from 32 copies of the lowest tops. A second search began from a low pose of SiH2I* that DFT had relaxed. DFT tried 3 of the lowest paths, and a lower one may exist. Moves between sites and conformers are taken to be faster than the step. One calculator jumped between all these structures, which is the likely cause of any warning on its trajectory's energy.", "known_errors": ["Against 15 barriers of small molecules on Ru, Rh, Ir and NiAl, derived from measurements (three are those of functionals that match molecular beams, one of them RPBE), the mean absolute error was 0.41 eV (46% of the mean size) in rev-vdW-DF2, 0.50 (55%) in r²SCAN+rVV10, 0.35 (39%) in optB88-vdW and 0.16 (18%) in RPBE. On average rev-vdW-DF2 put the 7 from the gas 0.56 eV (77%) too low, the 5 splittings on the surface 0.29 eV (31%) too low and the 3 recombinations 0.28 eV (22%) too high. In rev-vdW-DF2, 29 differences between them of over 0.2 eV (0.87 on average) were 58% off, and 86% had the right sign. So rev-vdW-DF2 missed our pass mark (0.2 eV and 25%, with differences under 50% off and 85% right in sign). RPBE met it. Trends between faces are barely tested. No measured case had a halogen, a precursor or a large ligand, or was on Mo or a silicide.", "A random 162 steps were searched again on PET-MAD alone, about three times as hard and from another seed. In rev-vdW-DF2 its top was over 0.1 eV lower (about 14% of a typical barrier) in 24, and that much higher in 11. Only 10 of the lower ones were converged saddles that lead to the products, and those were at most 0.5 eV lower.", "As a test of the program alone, VASP made r²SCAN+rVV10 single points on the same structures for 1099 steps of smaller fragments without spin. Its barriers differed from our DFT code's by a mean 0.004 eV (0.6% of their mean size), and by at most 0.03."], "outcome": "The top is a saddle that was converged on DFT's forces, with a negative curvature along its mode. DFT relaxations from its two sides gave the structures before and after it. Those could stop at 0.05 eV/Å, so either may be a shelf and no true minimum. The saddle's mode hardly changes the reacting Si–I distance, so it's mainly another motion, such as a turn, a slide or an approach to the slab.", "top_above_the_reactants_eV": {"rev-vdW-DF2": 0.14, "r²SCAN+rVV10": 0.17, "optB88-vdW": 0.12, "RPBE": 0.27, "range": "0.15 eV, 86% of their mean size (0.05 eV without RPBE)"}, "reaction_energy_eV": {"rev-vdW-DF2": -2.02, "r²SCAN+rVV10": -2.22, "optB88-vdW": -1.94, "RPBE": -1.76, "range": "0.46 eV, 23% of their mean size (0.28 eV without RPBE)", "signs": "agree"}, "rates": {"about": "By transition-state theory, at kT/h over the highest in free energy of the top and the two sides, with no tunnelling, diffusion or count of equivalent paths. Where two fragments meet, a constant is per site, and is to be multiplied by both coverages. The adsorbate's atoms vibrate harmonically on a rigid slab, with imaginary modes and those under 50 cm⁻¹ raised to that, which understates the entropy of what is loosely bound.", "°C": [200, 300, 400], "forward": {"rev-vdW-DF2_zero_point_change_to_the_top_eV": -0.02, "rev-vdW-DF2_prefactor_over_the_top_at_300_°C_per_s": "1.9e+12", "log10_rate_constant_per_s": {"rev-vdW-DF2": [11.0, 11.2, 11.4], "r²SCAN+rVV10": [10.7, 11.0, 11.2], "optB88-vdW": [11.2, 11.4, 11.6], "RPBE": [9.5, 10.0, 10.4], "range": [1.7, 1.4, 1.2], "range_without_RPBE": [0.5, 0.4, 0.4]}}, "backward": {"rev-vdW-DF2_zero_point_change_to_the_top_eV": 0.0, "rev-vdW-DF2_prefactor_over_the_top_at_300_°C_per_s": "1.0e+12", "log10_rate_constant_per_s": {"rev-vdW-DF2": [-10.9, -7.0, -4.2], "r²SCAN+rVV10": [-13.4, -9.0, -5.9], "optB88-vdW": [-9.9, -6.1, -3.4], "RPBE": [-9.7, -5.9, -3.3], "range": [3.7, 3.1, 2.6], "range_without_RPBE": [3.5, 2.9, 2.5]}}}, "in_rev-vdW-DF2": {"apart": {"SiH2I*": "Si to 3 Mo; H to 1 Mo (×2)", "I*": "I to 3 Mo", "SiH2*": "Si to 6 Mo; H to 1 Mo"}, "along_the_path": {"before": {"eV_against_the_top_on_the_structures_mesh": -0.14, "parting_Si1–I4_Å": 2.49, "bonded": "Si to 3 Mo; H to 1 Mo (×2)"}, "top": {"eV_against_the_top_on_the_structures_mesh": 0.0, "parting_Si1–I4_Å": 2.58, "bonded": "Si to 3 Mo; H to 1 Mo (×2)"}, "after": {"eV_against_the_top_on_the_structures_mesh": -1.28, "parting_Si1–I4_Å": 4.48, "bonded": "Si to 3 Mo; H to 1 Mo (×2); I to 2 Mo"}}, "at_the_top": {"bonds_to_the_slab_Å": {"Si1–Mo(s)": [2.46, 2.52, 2.72], "H2–Mo(s)": [1.84], "H3–Mo(s)": [2.13]}, "own_bonds_Å": {"Si1–H2": 1.7, "Si1–H3": 1.61, "Si1–I4": 2.58}, "bader_charge_e": -0.58, "bader_charges_e": {"Si1": 0.99, "H2": -0.53, "H3": -0.61, "I4": -0.44}, "work_function_eV": {"clean": 4.45, "with_it": 4.64}, "d_band_centre_of_the_bonded_atoms_when_clean_eV": -0.19, "largest_move_of_a_slab_atom_Å": 0.13, "wavenumbers_cm-1": "33i 26 78 207 220 349 456 582 704 1058 1461 1543", "structure_Å": "Si1 0.00 0.00 1.26; H2 0.83 -1.46 1.01; H3 1.25 0.72 1.97; I4 -1.49 -1.29 2.92; Mo(s) -0.97 0.99 -0.77; Mo(s) 1.11 -1.00 -0.76; Mo(s) 1.99 1.46 0.11"}}, "run_times": ["a search for a fragment's poses with the learned potential PET-MAD (70 atoms): 136 s on 16 vCPUs (AMD EPYC).", "a search for a step's saddles with the learned potential PET-MAD, 2 runs (70 atoms): 408 to 1,011 s each on 16 vCPUs (AMD EPYC, Intel Xeon).", "rev-vdW-DF2 search for a saddle and its ends in our DFT code, with the learned potential PET-MAD choosing the steps, 2 runs (70 atoms): 762 to 1,294 s each on 16 vCPUs (Intel Xeon).", "rev-vdW-DF2 relaxation of a slab in our DFT code (66 atoms): 29 s on 16 vCPUs (AMD EPYC).", "rev-vdW-DF2 single point on a slab in our DFT code, with a search for lower electronic states, 3 runs (66 to 70 atoms): 16 to 1,031 s each on 16 vCPUs (AMD EPYC, Intel Xeon).", "r²SCAN+rVV10 single point on a slab in our DFT code, with a search for lower electronic states, 2 runs (66 to 70 atoms): 117 to 149 s each on 16 vCPUs (AMD EPYC).", "optB88-vdW single point on a slab in our DFT code, with a search for lower electronic states, 2 runs (66 to 70 atoms): 36 to 55 s each on 16 vCPUs (AMD EPYC).", "RPBE single point on a slab in our DFT code, with a search for lower electronic states, 2 runs (66 to 70 atoms): 34 to 50 s each on 16 vCPUs (AMD EPYC).", "searches for saddles and their ends with a learned potential, and not DFT (70 atoms): 30 s on one shared H100.", "rev-vdW-DF2 force constants of an adsorbate by finite differences in our DFT code (70 atoms): 652 s on 16 vCPUs (Intel Xeon)."]}